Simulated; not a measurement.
{"formula": "Hf4CoRu3", "space_group": "Pmmm", "property": "plasma frequency and Fermi velocity", "method": {"name": "r²SCAN", "program": "The DFT code and BoltzTraP2 26.3.1", "known_error": "In our tests on 28 metals, its plasma frequencies missed the measured ones by 13% in the median and were mostly too high, most of all in the magnets Fe and FeSn, at 1.7 and 2.6 times the measured."}, "notes": ["BoltzTraP2 interpolated the bands from 264 irreducible k-points. The sums over the Fermi surface are at 300 K, without spin–orbit coupling. The plasma frequency is Drude's, unscreened. All electrons are taken to have one mean free path λ, which isn't calculated. Correlations that make electrons heavier are left out.", "These are the figures of the magnetic order that is given, and can change much with that order.", "The remaining notes are on the crystal's structure and ground state.", "r²SCAN puts the magnetic metals Cr, Fe and Co too low in energy beside many of their compounds, so one that has been made can seem unstable, most of all where that element is among its competing phases.", "r²SCAN can give a metal moments that are too large, or that the real one lacks, and can choose the wrong order."], "values": {"plasma_frequency_eV": 4.25, "rms_fermi_velocity_1e5_m_per_s": 5.67, "resistivity_times_mean_free_path_1e-16_ohm_m2": 16.5, "lowest_plasma_frequency_eV": 3.98, "highest_plasma_frequency_eV": 4.43, "resistivity_times_mean_free_path_along_best_axis_1e-16_ohm_m2": 14.8, "resistivity_times_mean_free_path_along_worst_axis_1e-16_ohm_m2": 18.6, "spin_polarisation_of_current_percent": 9}, "structure": {"cell": {"a": 3.208, "b": 4.553, "c": 9.118}, "sites": [["Hf", "1a", 0, 0, 0], ["Hf", "1c", 0, 0, 0.5], ["Hf", "2r", 0, 0.5, 0.247], ["Co", "1f", 0.5, 0.5, 0], ["Ru", "1h", 0.5, 0.5, 0.5], ["Ru", "2s", 0.5, 0, 0.2494]], "relaxed_in": "r²SCAN", "starting_structure": "a calculated one from the Alexandria database"}, "ground_state": {"method": "r²SCAN", "program": "dft", "energy_above_hull_meV_per_atom": 22, "magnetic_order": "ferromagnetic"}, "notes_on_the_results": {"notes": ["The plasma frequency is 4.43 eV along b, 4.34 along a and 3.98 along c, with a root mean square of 4.25.", "The resistivity times λ is 14.8 × 10⁻¹⁶ Ω m² along b, 16.6 along a and 18.6 along c, with a harmonic mean of 16.5.", "The mean plasma frequency is 3.14 eV for the majority spin and 2.87 eV for the minority spin, which add in squares. In these sums the two spins have 0.27 and 0.09 states per eV and atom, with root-mean-square velocities of 4.84 and 7.60 × 10⁵ m/s. With one relaxation time, the current's spin polarisation is 9%, in favour of the majority spin."]}, "run_times": {"this_property": ["r²SCAN single point with band energies, 3 runs (8 atoms, 800 k-points, spin-polarised): from 32 s (bands at 112 k-points) to 50 s (bands at 320 k-points) on 16 vCPUs (AMD EPYC), summing to 2.0 min.", "BoltzTraP2, band interpolation and Boltzmann transport, 2 runs (8 atoms): 10 s (12 bands, 112 irreducible k-points) and 11 s (13 bands, 264 irreducible k-points) on 4 vCPUs (AMD EPYC).", "Together these used 34 vCPU-minutes."]}}